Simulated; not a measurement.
{"formula": "Ca3(BO3)2", "space_group": "R-3c", "property": "point defect", "of": {"defect": "interstitial O"}, "method": {"name": "DD-RSH-CAM supercell at one k-point, with the atoms held where r²SCAN left them after a search in PBEsol, and corrected for its size", "program": "VASP 6.6.1, with our DFT code for the band gap and the permittivities, and pydefect 0.10.1 for the correction"}, "notes": ["Charges from +2 to −2 were calculated, in a supercell of 88 atoms whose images lie 10.7 Å apart. There, at one mean-value k-point, away from Γ, VASP relaxed 16 defect structures with PBEsol, and then, with r²SCAN, the best at each charge that the defect held. A relaxation stops, often at its first step in the second functional, once it is predicted to gain under 4 meV more in the first or 8 meV in the second, and that gain is counted. One that runs out of steps may have up to 50 meV left. The size correction (after Kumagai and Oba) uses a static permittivity of 9.1 to 12.4 by axis.", "Each charge's spin was chosen at a k-point that splits degenerate levels, and in PBEsol unless another came close there, so a higher one may be the true one. Only its likeliest places were calculated, so a lower one may have been missed. Only the nearest neighbours are listed, so longer bonds may be left out.", "The remaining notes are on the crystal's structure and ground state.", "The gap in r²SCAN is typically 20 to 30% too narrow, by our tests."], "caution": "Some of these results are doubtful; see the notes after them.", "values": {"host_band_gap_eV": 8.79, "stable_charges": [1, 0, -1, -2], "transition_levels": [{"charges": "+1/0", "above_valence_band_eV": 1.9, "below_conduction_band_eV": 6.89}, {"charges": "0/-1", "above_valence_band_eV": 4.34, "below_conduction_band_eV": 4.45}, {"charges": "-1/-2", "above_valence_band_eV": 4.57, "below_conduction_band_eV": 4.22}]}, "structure": {"cell": {"a": 8.624, "c": 11.773}, "sites": [["Ca", "18e", 0.3586, 0, 0.25], ["B", "12c", 0, 0, 0.1174], ["O", "36f", 0.0129, 0.1663, 0.385]], "relaxed_in": "r²SCAN", "starting_structure": "a measured one from the Crystallography Open Database"}, "ground_state": {"method": "r²SCAN", "program": "our DFT code", "energy_above_hull_meV_per_atom": 0, "magnetic_order": "none"}, "notes_on_the_results": {"notes": ["VASP then ran DD-RSH-CAM on five of the defect's structures and on the perfect cell, with the atoms held. Those are the states that were stable in r²SCAN or might become so, and the hybrid hasn't tested any other charge. The valence-band top is the perfect cell's highest level, moved by r²SCAN's step from its k-point to the true top, and the gap of 8.8 eV is DD-RSH-CAM's by our DFT code. DD-RSH-CAM's share of exact exchange falls from 100% at short range to 33% at long range, which is the inverse of the crystal's electronic permittivity, and is half way between at 0.3 Å.", "As the Fermi level rises through the gap, the defect's charge goes from +1 to 0, then −1, then −2. (+1/0) lies 1.90 eV above the valence-band top and 6.89 eV below the conduction-band bottom. (0/−1) lies 4.34 eV above the valence-band top and 4.45 eV below the conduction-band bottom. (−1/−2) lies 4.57 eV above the valence-band top and 4.22 eV below the conduction-band bottom.", "Counting from the valence-band top, the study from r²SCAN's energies, in HSE06's gap of 6.8 eV, has (+1/0) at 0.76 eV; (0/−1) at 2.71 eV; (−1/−2) at 2.85 eV. That puts (+1/0) 6.00 eV, (0/−1) 4.05 eV and (−1/−2) 3.90 eV below HSE06's conduction-band bottom.", "At a charge of −2, it has 5 Ca at 2.20 to 2.53 Å and 2 O at 2.53 Å, and 2 O atoms have moved 1.1 Å away from it. At a charge of −1, with one unpaired electron and 75% of the atoms' spin on one O, it has 1 B at 1.37 Å, and one O atom has moved 1.0 Å away from it. At a charge of 0, it has 1 B at 1.43 Å and 1 O at 1.49 Å, and one O atom has moved 0.7 Å away from it. At a charge of +1, with one unpaired electron and 81% of the atoms' spin on two O, it has 1 O at 1.40 Å.", "At a charge of +1, DD-RSH-CAM leaves a force of 2.5 eV/Å, net of any in the perfect cell, on an atom, so that state might gain up to some tenths of an eV by relaxing.", "The charge −1 is stable by only 0.12 eV, which is within this method's error, so it may not be stable at all. In the study in r²SCAN, the last hole at a charge of +1 is bound hardly more deeply, if at all, than one that traps itself in the perfect crystal, which gains 0.70 eV with its self-interaction avoided. So it may belong or pass to the host, and that charge may not be stable. In our tests on nine oxides of Zn, Cd or main-group metals, DD-RSH-CAM's gap was always wider than the measured one, by 0.7 eV on average. So this gap may be too wide, and levels may lie nearer one edge or both than is given.", "The remaining notes are on the crystal's structure and ground state.", "Learned potentials relaxed some other structures of this formula and put them higher, and DFT didn't calculate them, so one may still be lower."], "on_the_method": {"known_error": "This sort of defect wasn't checked systematically, but donors' levels deeper than 0.1 eV were 0.4 eV from measured ones on average, and anion vacancies' 0.2 eV."}}, "run_times": {"this_property": ["Our DFT code, r²SCAN DFPT permittivity and Born charges with their ground state (22 atoms, 50 k-points, further k-points of its own for the field's response): 7 s on 16 vCPUs (AMD EPYC).", "Our DFT code, RPA@r²SCAN dielectric matrix at one q-point with its ground state (22 atoms, 4 k-points, 1,054 empty bands, 150 eV screening cutoff): 21 s on 16 vCPUs (AMD EPYC).", "Our DFT code, DD-RSH-CAM single point (22 atoms, 3×3×3 k-mesh): 28 s on 16 vCPUs (AMD EPYC).", "Our DFT code, DD-RSH-CAM's screened stand-in single point with band energies (22 atoms, 3×3×3 k-mesh, bands at 1 k-point): 36 s on 16 vCPUs (AMD EPYC).", "Our DFT code, r²SCAN single point (22 atoms, 50 k-points): 4 s on 4 vCPUs (AMD EPYC 9R45).", "Our DFT code, HSE06 single point with band energies (22 atoms, 3×3×3 k-mesh, bands at 1 k-point): 49 s on 16 vCPUs (AMD EPYC).", "Our DFT code, r²SCAN single point with band energies (22 atoms, 108 k-points, bands at 4 k-points): 10 s on 4 vCPUs (AMD EPYC).", "Our DFT code, r²SCAN DFPT Γ-point phonons, permittivity and Born charges with their ground state (22 atoms, 50 k-points, further k-points of its own for the field's response): 35 s on 16 vCPUs (AMD EPYC).", "pydefect, finite-size charge corrections, 19 runs: 2 to 3 s each on 4 vCPUs, summing to 41 s.", "Its runs, timed or not, include those on the perfect crystal, and the semilocal search for the defect's structures."]}}